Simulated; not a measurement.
{"formula": "Ag2GeTe2Se", "space_group": "Cmc2_1", "property": "infrared spectrum", "method": {"name": "r²SCAN+rVV10, from the harmonic vibrations at Γ and the Born charges, with the response to a field in r²SCAN", "program": "dft", "known_error": "In our tests of r²SCAN on 200 measured infrared and Raman lines of 41 crystals, half of the frequencies were within 1.6% and nine in ten within 7%, soft ones worst, but no intensity was compared with a measurement."}, "notes": ["By symmetry, the optical modes are 8A2, seen in Raman spectra alone; and 9A1 + 7B1 + 9B2, seen in both Raman and infrared spectra.", "Only a few kinds of bond are examined in naming a mode's motion, so it may also stretch others.", "The lines are at their harmonic, transverse frequencies. Stability away from Γ wasn't calculated. Intensities are areas, averaged over directions and for a mole of the formula as it's written. A relative one has the largest as 100, and is null where symmetry forbids the line. Brackets give the direction of the field that is absorbed. Only the main shares of the kinetic energy are given.", "The values leave out spin–orbit coupling.", "The remaining notes are on the crystal's structure and ground state.", "r²SCAN+rVV10 puts Cu's and Ag's filled d levels too high, so such a compound's gap is typically 0.6 to 1.1 eV too narrow, and can close."], "caution": "Some of these results are doubtful; see the notes after them.", "values": {"infrared_active_lines": 25, "strongest_line_cm-1": null}, "structure": {"cell": {"a": 13.163, "b": 7.478, "c": 7.023}, "sites": [["Ag", "8b", 0.1513, 0.165, 0], ["Ge", "4a", 0, 0.3503, 0.4902], ["Te", "8b", 0.1616, 0.1884, 0.3897], ["Se", "4a", 0, 0.3504, 0.851]], "relaxed_in": "r²SCAN+rVV10", "starting_structure": "a calculated one from the Alexandria database"}, "ground_state": {"method": "r²SCAN+rVV10", "program": "dft", "energy_above_hull_meV_per_atom": 44, "magnetic_order": "none"}, "notes_on_the_results": {"notes": ["In r²SCAN+rVV10 the gap is only 0.18 eV, under the 0.3 eV that we ask of an infrared spectrum. So the spectrum's numbers are only as calculated, and none but the number of lines counts as a value.", "The Born charges, as means over directions and each element's atoms, are 1.11 for Ag, 2.93 for Ge, −1.41 for Te and −2.32 for Se. A line's dipole needn't follow from the mean Born charges, since their principal values run from −2.09 to −1.00 for Te and from −4.63 to −1.07 for Se.", "The lowest vibration at Γ, at 19 cm⁻¹, is too near zero to tell whether the crystal would distort."]}, "run_times": {"this_property": ["r²SCAN+rVV10 finite-difference Γ-point phonons with their ground state (12 atoms, 120 k-points): 3.8 min on 16 vCPUs (AMD EPYC).", "r²SCAN DFPT permittivity and Born charges with their ground state (12 atoms, 120 k-points, further k-points of its own for the field's response): 3.7 min on 16 vCPUs (AMD EPYC).", "Together these used 2.0 vCPU-hours."]}}